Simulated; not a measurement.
{"formula": "ZnS", "space_group": "P6_3mc", "property": "the elastic constants, and the bulk, shear and Young's moduli", "method": {"name": "small strains, starting from the crystal as relaxed in vdW-DF2", "program": "VASP 6.6.1", "run_in": "vdW-DF2", "as_run": ["VASP strained the relaxed crystal, in vdW-DF2."], "in_general": "The cell is strained slightly along each independent direction, its atoms are relaxed, and the elastic constants are read from the stresses, in the ground state's own method and magnetic order. The moduli are Hill's means for a dense polycrystal at 0 K. They say how a perfect crystal gives at first, and nothing of when it yields or breaks. Our DFT code, VASP or ABINIT gives the forces and stresses, and our own scripts fit the constants to them. Outside our DFT code they also relax the atoms, and they correct VASP's stress for its cutoff."}, "notes": ["VASP strained the relaxed crystal, in vdW-DF2."], "values": {"bulk_modulus_in_GPa": 58, "shear_modulus_in_GPa": 30, "Young's_modulus_in_GPa": 76}, "structure": {"cell": {"a": 3.935, "c": 6.469}, "sites": [["Zn", "2b", "1/3", "2/3", 0], ["S", "2b", "1/3", "2/3", 0.3738]], "relaxed_in": "vdW-DF2", "starting_structure": "a measured one from the Crystallography Open Database"}, "notes_on_the_results": {"notes": ["Elastic constants in GPa (atoms relaxed under strains of about 1%, x along a and y in the plane of a and b): C₁₁ = 100, C₁₂ = 42.3, C₁₃ = 29.9, C₃₃ = 118, C₄₄ = 24.9.", "A polycrystal, by Hill's mean: bulk modulus 58.1 GPa, shear modulus 29.7 GPa, Young's modulus 76.0 GPa, Poisson's ratio 0.28."]}, "run_times": {"this_calculation": ["The learned potential PET-OMat, finite-difference Hessian to precondition DFT's relaxation, 4 runs (4 atoms): 9 to 10 s each on 4 vCPUs (AMD EPYC), summing to 37 s.", "VASP, vdW-DF2 relaxation in a fixed cell for the elastic constants, 4 runs (4 atoms, 320 k-points): from 27 s (2 steps) to 97 s (3 steps) on 16 vCPUs (AMD EPYC), summing to 3.6 min.", "Together these used 60 vCPU-minutes."]}}